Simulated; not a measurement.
{"formula": "FeNiPt", "space_group": "Amm2", "property": "Bader charges", "method": {"name": "r²SCAN, with Bader's analysis of the density", "program": "our DFT code", "known_error": "In our tests on over 100 crystals, our DFT code's and VASP's mean charges of an element differed by 0.01 e in the median, and by about 0.3 e at most, in perchlorates, where our DFT code's match a calculation with all the electrons."}, "notes": ["Sites are numbered by element in the order of the structure's list, and are given only where an element's atoms differ by 0.05 e or more.", "A Bader charge is not an oxidation state: in a salt it's usually smaller, and in an alloy it also counts how the atoms share the space.", "Our own script averages the atoms' charges, and gives any maximum of the density on a bond between two like atoms of a non-metal or metalloid to those atoms.", "Electrons between the atoms, as in an electride, count as an atom's unless the density has a maximum there.", "The values leave out spin–orbit coupling.", "The remaining notes are on the crystal's structure and ground state.", "r²SCAN puts the magnetic metals Cr, Fe and Co too low in energy beside many of their compounds, so one that has been made can seem unstable, most of all where that element is among its competing phases.", "r²SCAN can give a metal moments that are too large, or that the real one lacks, and can choose the wrong order."], "values": {"mean_charges_e": {"Fe": 0.73, "Ni": 0.1, "Pt": -0.83}, "charges_of_unlike_sites_e": {"Fe1": 0.69, "Fe2": 0.76, "Ni1": 0.14, "Ni2": 0.05, "Pt1": -0.87, "Pt2": -0.78}, "mean_basin_volumes_Å3": {"Fe": 10.0, "Ni": 10.9, "Pt": 17.5}}, "structure": {"cell": {"a": 3.783, "b": 3.625, "c": 11.228}, "sites": [["Fe", "2a", 0, 0, 0], ["Fe", "2b", 0.5, 0, 0.1752], ["Ni", "2a", 0, 0, 0.3458], ["Ni", "2b", 0.5, 0, 0.5087], ["Pt", "2a", 0, 0, 0.6663], ["Pt", "2b", 0.5, 0, 0.8443]], "relaxed_in": "r²SCAN", "starting_structure": "a calculated one from the Alexandria database"}, "ground_state": {"method": "r²SCAN", "program": "our DFT code", "energy_above_hull_meV_per_atom": 36, "magnetic_order": "ferromagnetic"}, "run_times": {"this_property": ["Our DFT code, r²SCAN single point with Bader charges (6 atoms, 1,200 k-points, spin-polarised): 2.4 min on 4 vCPUs (AMD EPYC)."]}}